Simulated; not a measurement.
{"formula": "SnBi", "space_group": "Fmmm", "property": "Mössbauer parameters", "of": {"nucleus": "119Sn"}, "method": {"name": "r²SCAN+rVV10", "program": "dft", "known_error": "In our tests its isomer shifts missed 27 measured ones by 0.12 mm/s on average, and its splittings were typically a quarter off, and too large for tin(II)."}, "notes": ["The parameters are for atoms at rest. Velocities are for the γ ray of 23.87 keV. The splitting has the sign of eQVzz, for the excited level's tabulated quadrupole moment Q of −132 mb (Stone, IAEA, INDC(NDS)-0833, 2021).", "The isomer shift is against CaSnO₃ or SnO₂, from the density at the nucleus by a straight line that is fitted to the measured shifts of 27 sites. How well it ranks similar crystals hasn't been tested.", "Spin–orbit coupling is left out, which can move the gradients at and beside Sn and Bi. In our tests it moved some heavy elements' by next to nothing, and Bi's in Bi₂Se₃ by over half."], "caution": "The crystal's structure or ground state is in some doubt; see the notes after the results.", "values": {"sites": {"Sn": {"isomer_shift_mm_per_s": 2.58, "quadrupole_splitting_mm_per_s": -0.51, "Vzz_1e21_V_per_m2": 5.69, "asymmetry": 0.71, "Vzz_axis": "along c"}}}, "structure": {"cell": {"a": 6.163, "b": 6.738, "c": 11.662}, "sites": [["Sn", "8h", 0, 0.223, 0], ["Bi", "8i", 0, 0, 0.2858]], "relaxed_in": "r²SCAN+rVV10", "starting_structure": "a calculated one from the Alexandria database"}, "ground_state": {"method": "r²SCAN+rVV10", "program": "dft", "energy_above_hull_meV_per_atom": 84, "magnetic_order": "none"}, "notes_on_the_results": {"notes": ["By Löwdin's projections, Sn's valence shell holds 1.60 s and 2.42 p electrons, of which the p orbital along the axis of Vzz holds 0.77 electrons, and the two across it 0.83 each on average. These counts move charge from anions to cations, so they compare only between sites with like neighbours, and to about 0.03 electron. In our tests an imbalance of under 0.2 electron followed the gradient poorly. In a few test crystals an s electron was worth about +3.6 mm/s of shift, and a p electron −0.4.", "The remaining notes are on the crystal's structure and ground state.", "The crystal's relaxation began in space group Cmce with 8 atoms in the primitive cell, and ended within 0.03 Å of the higher symmetry of space group Fmmm.", "Another structure of this formula, one built by analogy in space group Fm-3m, lies 15 meV per atom below the crystal."]}, "run_times": {"this_property": ["r²SCAN+rVV10 single point with electric field gradients, 2 runs (4 atoms): 23 s (3,888 k-points) and 29 s (9,375 k-points) on 16 vCPUs (Intel Xeon).", "r²SCAN+rVV10 single point (4 atoms, 1,728 k-points): 14 s on 16 vCPUs (Intel Xeon).", "Together these used 18 vCPU-minutes."]}}